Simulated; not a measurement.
{"formula": "YWN3", "space_group": "C2/c", "property": "point defect", "of": {"defect": "interstitial H"}, "method": {"name": "DD-RSH-CAM supercell at one k-point, with the atoms held where r²SCAN left them after a search in PBEsol, and corrected for its size", "program": "VASP 6.6.1, with our DFT code for the band gap and the permittivities, and pydefect 0.10.1 for the correction", "known_error": "This sort of defect wasn't checked systematically, but donors' levels deeper than 0.1 eV were 0.4 eV from measured ones on average, and anion vacancies' 0.2 eV."}, "notes": ["Charges from +1 to −1 were calculated, in a supercell of 60 atoms whose images lie 9.5 Å apart. There, at one mean-value k-point, away from Γ, VASP relaxed eleven defect structures with PBEsol, and then, with r²SCAN, the best at each charge that the defect held. A relaxation stops, often at its first step in the second functional, once it is predicted to gain under 4 meV more in the first or 8 meV in the second, and that gain is counted. One that runs out of steps may have up to 50 meV left. The size correction (after Kumagai and Oba) uses a static permittivity of 13.3 to 17.0 by axis.", "Only its likeliest places were calculated, so a lower one may have been missed. Only the nearest neighbours are listed, so longer bonds may be left out.", "The remaining notes are on the crystal's structure and ground state.", "The gap in r²SCAN is typically 20 to 30% too narrow, by our tests."], "caution": "The crystal's structure or ground state is in some doubt; see the notes after the results.", "structure": {"cell": {"a": 10.997, "b": 9.484, "c": 6.237, "beta": 111.24}, "sites": [["Y", "4e", 0, 0.0893, 0.25], ["Y", "4e", 0, 0.7059, 0.25], ["W", "8f", 0.2091, 0.4093, 0.2321], ["N", "8f", 0.1112, 0.1097, 0.6535], ["N", "8f", 0.133, 0.2417, 0.154], ["N", "8f", 0.143, 0.5011, 0.4436]], "relaxed_in": "r²SCAN", "starting_structure": "a calculated one from the Materials Project"}, "values": {"host_band_gap_eV": 3.75, "stable_charges": [1, 0, -1], "transition_levels": [{"charges": "+1/0", "above_valence_band_eV": 2.85, "below_conduction_band_eV": 0.9}, {"charges": "0/-1", "above_valence_band_eV": 3.45, "below_conduction_band_eV": 0.3}]}, "ground_state": {"method": "r²SCAN", "program": "our DFT code", "energy_above_hull_meV_per_atom": 14, "magnetic_order": "none"}, "notes_on_the_results": {"notes": ["VASP then ran DD-RSH-CAM on three of the defect's structures and on the perfect cell, with the atoms held. Those are the states that were stable in r²SCAN or might become so, and the hybrid hasn't tested any other charge. The valence-band top is the perfect cell's highest level, moved by r²SCAN's step from its k-point to the true top, and the gap of 3.7 eV is DD-RSH-CAM's by our DFT code. These values leave out spin–orbit coupling, which narrows the ground state's gap by 0.02 eV. DD-RSH-CAM's share of exact exchange falls from 100% at short range to 16% at long range, which is the inverse of the crystal's electronic permittivity, and is half way between at 0.4 Å. Where a band edge is made of d levels whose shell isn't full, DD-RSH-CAM's gap can be far too wide: by 1 to 3 eV in the monoxides from MnO to NiO (Liu et al., 2020, J. Phys.: Condens. Matter 32, 015502). In our tests it is 0.7 eV too wide in TiO₂, whose shell is empty, and in LiCoO₂, whose cobalt has no moment, it is 6.5 eV where HSE06 gives 4.2.", "As the Fermi level rises through the gap, the defect's charge goes from +1 to 0, then −1. (+1/0) lies 2.85 eV above the valence-band top and 0.90 eV below the conduction-band bottom. (0/−1) lies 3.45 eV above the valence-band top and 0.30 eV below the conduction-band bottom.", "Counting from the valence-band top, the study from r²SCAN's energies, in HSE06's gap of 3.4 eV, has (+1/0) at 2.67 eV; (0/−1) unsettled at 3.01 eV. That puts (+1/0) 0.71 eV below HSE06's conduction-band bottom. That study's energy at a charge of 0 isn't plain r²SCAN's, whose self-interaction tends to spread a carrier. The trapped electron's energy is taken from its orbital, as calculated in the same structure without that carrier.", "At a charge of +1, it has 1 N at 1.04 Å. At a charge of 0, with one unpaired electron and 71% of the atoms' spin on two W, it has 1 N at 1.03 Å. At a charge of −1, it has 2 W at 1.89 to 2.26 Å, 1 Y at 2.12 Å and 2 N at 2.15 to 2.24 Å.", "With self-interaction taken out, the study in r²SCAN traps an electron 0.71 eV from the conduction-band bottom, at a charge of 0. Methods can differ by half an eV or more on such a carrier, even on one structure.", "The remaining notes are on the crystal's structure and ground state.", "The crystal lies 14 meV per atom above another structure of this formula, one from our own calculations in space group Pnma."]}, "run_times": {"this_property": ["Our DFT code, r²SCAN DFPT permittivity and Born charges with their ground state (20 atoms, 48 k-points, further k-points of its own for the field's response): 53 s on 4 vCPUs (Intel Xeon 6975P-C).", "Our DFT code, RPA@r²SCAN dielectric matrix at one q-point with its ground state (20 atoms, 2 k-points, 1,265 empty bands, 150 eV screening cutoff): 34 s on 16 vCPUs (AMD EPYC).", "Our DFT code, DD-RSH-CAM single point (20 atoms, 36 k-points): 1.9 min on 16 vCPUs (AMD EPYC).", "Our DFT code, DD-RSH-CAM's screened stand-in single point with band energies (20 atoms, 36 k-points, bands at 7 k-points): 2.9 min on 16 vCPUs (AMD EPYC).", "Our DFT code, r²SCAN single point (20 atoms, 36 k-points): 11 s on 4 vCPUs (Intel Xeon 6975P-C).", "Our DFT code, HSE06 single point with band energies (20 atoms, 36 k-points, bands at 7 k-points): 3.3 min on 16 vCPUs (AMD EPYC).", "Our DFT code, r²SCAN single point with band energies (20 atoms, 75 k-points, bands at 4 k-points): 19 s on 4 vCPUs (Intel Xeon Platinum 8488C).", "Our DFT code, r²SCAN DFPT Γ-point phonons, permittivity and Born charges with their ground state (20 atoms, 48 k-points, further k-points of its own for the field's response): 5 s on one H100 GPU.", "pydefect, finite-size charge corrections, 19 runs: 2 to 4 s each on 4 vCPUs, summing to 55 s.", "Its runs, timed or not, include those on the perfect crystal, and the semilocal search for the defect's structures."]}}